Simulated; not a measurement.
{"formula": "InSb", "space_group": "F-43m", "property": "relaxed structure and ground state", "method": {"name": "r²SCAN+D4", "program": "dft", "in_general": "The crystal is relaxed with density functional theory in a plane-wave PAW code, using r²SCAN+D4, with spin. That is r²SCAN, a meta-GGA functional, with the D4 correction for dispersion forces. DFT starts from a learned potential's guess (PET-MAD or PET-OMat) where that lies near the starting structure, and from the starting structure too where the guess goes far. A few collinear magnetic orders are tried wherever a moment survives, and the relaxation keeps the starting symmetry unless such an order lowers it. All this is at 0 K, for perfectly ordered crystals, without zero-point energy, spin–orbit coupling or a Hubbard U. D4 adds an attraction between pairs of atoms, whose strength goes by their elements, their numbers of neighbours and their estimated charges, and a term for triples. For many elements the pairs' strength can change abruptly with the number of neighbours, which put steps of up to 40 meV per atom in the energies of their measured crystals as we scaled the cells. Such steps turned up with Be, Na, Mg, K, Ca, Cr, Mn, Fe, Co, Ni, Rb, Sr, Tc, Ru, Pd, In, Sn, Cs, Ba, Eu, Re, Os, Tl and Pb, though seldom with some of them. Smaller ones, of up to about 7 meV per atom, also turned up with some of the other elements, most often Mo and W."}, "notes": ["The dispersion term of r²SCAN+D4 can change abruptly with an atom's number of neighbours. As we scaled measured crystals' cells, this put steps of up to 8 meV per atom in the energies of some with In. We didn't check this crystal or its elements' references for such a step. One could make its cell and energy wrong."], "structure": {"cell": {"a": 6.532}, "sites": [["In", "4a", 0, 0, 0], ["Sb", "4c", 0.25, 0.25, 0.25]], "relaxed_in": "r²SCAN+D4", "starting_structure": "a measured one from the Crystallography Open Database", "before_relaxation": {"space_group": "F-43m", "cell": {"a": 6.487}, "sites": [["In", "4a", 0, 0, 0], ["Sb", "4c", 0.25, 0.25, 0.25]]}}, "values": {"volume_Å3_per_atom": 34.83, "density_g_per_cm3": 5.64, "formation_energy_eV_per_atom": -0.225, "band_gap_eV": 0.09, "least_direct_gap_eV": 0.09, "magnetic_order": "none"}, "measured": ["Measured at an unlisted temperature: a = 6.478 Å (Wyckoff, Crystal Structures, volume 1, 1963; COD 9008853). The relaxed volume is 2.5% larger.", "The calculation began from the structure of COD 1538815 (Kolm et al., Physical Review 108, 965, 1957)."], "notes_on_the_results": {"notes": ["Relaxed InSb: space group F-43m, 2 atoms in the primitive cell, 34.83 Å³ per atom, 5.64 g/cm³", "Neighbours: In has 4 Sb at 2.83 Å [tetrahedron]. Sb has 4 In at 2.83 Å [tetrahedron].", "Formation energy: −0.225 eV per atom, from fcc In (space group Fm-3m, not its usual form) and rhombohedral Sb (space group R-3m).", "Magnetism: no moments survive from a start with parallel spins.", "Band gap (r²SCAN+D4): 0.09 eV, direct, at Γ."]}, "run_times": {"this_calculation": ["r²SCAN+D4 single point, 3 runs (2 atoms): from 2 s (9×9×9 k-mesh, light settings) to 3 s (9×9×9 k-mesh, spin-polarised, light settings) on 4 vCPUs (Intel Xeon), summing to 8 s.", "r²SCAN+D4 relaxation, 2 runs (2 atoms): 10 s (15×15×15 k-mesh, 2 steps) and 13 s (11×11×11 k-mesh, 4 steps) on 4 vCPUs (Intel Xeon).", "r²SCAN+D4 single point with band energies, 3 runs (2 atoms, 9×9×9 k-mesh): from 2 s (bands at 2 k-points) to 4 s (bands at 108 k-points) on 4 vCPUs (Intel Xeon), summing to 9 s.", "Together these used 2.7 vCPU-minutes."]}}